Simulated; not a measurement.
{"formula": "OsOCl2", "space_group": "Immm", "property": "orbital make-up of the electronic states", "method": {"name": "r²SCAN+rVV10, with Löwdin's projections of the states", "program": "our DFT code", "known_error": "In our tests on 61 crystals, our DFT code and VASP agreed within 0.05 eV on a centre and 1 point on a share nine times in ten, but another choice of orbitals often changes a share by 10 to 60% of itself, and typically moves a centre by 0.1 eV, or by 0.3 for an early metal's d and 0.7 for a metal's p."}, "notes": ["Our DFT code projects the states on free atoms' orbitals, made orthogonal by Löwdin's method, and our own script averages over energy, so counts and shares are approximate.", "A shell's centre is the mean energy of the middle 80% of its filled states, over all its element's atoms, and its marks are the means around their 10% and 90% points. Its count includes its share of the bonds, so a formally empty shell has one too.", "What a shell has below the lowest energy that is counted, as in the 2s bands of N, O and F, is left out, so its count can be short.", "Energies are from the valence-band top, and states are counted down to −12 eV. A shell may have gaps between its marks, so its centre is a mean and needn't be a level. Weight in a distant band can pull a mark far out, and the centre too.", "The shares of the highest filled and the lowest empty state are means over any states that are degenerate with them. Those within 0.3 eV can differ, since a flatter band nearby can outweigh that state.", "The rest of the states lies in shells that aren't named, such as most elements' outer s, or in no orbital, as between the atoms. Most metals' empty p shells aren't projected on, so their neighbours' counts and shares take in part of that weight.", "These states are calculated without spin–orbit coupling, which would split Os 5d.", "The remaining notes are on the crystal's structure and ground state.", "Without a U, the gap in r²SCAN+rVV10 of a compound with moments on an open d shell can be several times too narrow.", "The magnetic orders were compared without spin–orbit coupling, which is strong on Os, and can change which is lowest.", "r²SCAN+rVV10 can choose the wrong magnetic order, or give one to a crystal that really has none."], "caution": "The crystal's structure or ground state is in some doubt; see the notes after the results.", "values": {"filled_shells": {"Os 5d": {"electrons_per_atom": 6.0, "centre_eV": -3.63, "lower_mark_eV": -7.2, "upper_mark_eV": -0.7}, "O 2p": {"electrons_per_atom": 4.7, "centre_eV": -5.44, "lower_mark_eV": -8.5, "upper_mark_eV": -2.3}, "Cl 3p": {"electrons_per_atom": 5.2, "centre_eV": -4.58, "lower_mark_eV": -6.7, "upper_mark_eV": -2.5}}, "shares_within_0.3_eV_of_the_valence_band_top_percent": {"Os 5d": 60, "O 2p": 29, "Cl 3p": 9, "the rest": 2}, "shares_within_0.3_eV_of_the_conduction_band_bottom_percent": {"Os 5d": 64, "O 2p": 29, "Cl 3p": 5, "the rest": 3}, "shares_of_the_highest_filled_state_percent": {"Os 5d": 58, "O 2p": 32, "Cl 3p": 8, "the rest": 2}, "shares_of_the_lowest_empty_state_percent": {"Os 5d": 65, "O 2p": 27, "Cl 3p": 5, "the rest": 3}}, "structure": {"cell": {"a": 3.59, "b": 3.694, "c": 10.991}, "sites": [["Os", "2a", 0, 0, 0], ["O", "2d", 0.5, 0, 0.5], ["Cl", "4j", 0.5, 0, 0.1435]], "relaxed_in": "r²SCAN+rVV10", "starting_structure": "a calculated one from the Materials Project"}, "ground_state": {"method": "r²SCAN+rVV10", "program": "our DFT code", "energy_above_hull_meV_per_atom": 0, "magnetic_order": "antiferromagnetic"}, "notes_on_the_results": {"notes": ["The remaining notes are on the crystal's structure and ground state.", "By the formula's charges, its Os has four 5d electrons, and in an octahedron spin–orbit coupling usually leaves such an ion with no moment (J = 0). So the real crystal may well have no moments on Os, and no order of them. In our tests K₂OsBr₆ and Ba₂YIrO₆ kept their moments even with the coupling, though both are really non-magnetic (Warzanowski et al., doi:10.1103/PhysRevB.108.125120, 2023; and Hammerath et al., arXiv:1707.06027, 2017)."]}, "run_times": {"this_property": ["Our DFT code, r²SCAN+rVV10 single point with density of states (8 atoms, 294 k-points, 1,584-point k-mesh for the density of states, spin-polarised): 39 s on 16 vCPUs (AMD EPYC)."]}}